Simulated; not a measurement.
{"formula": "K2SnCl6", "space_group": "Fm-3m", "property": "orbital make-up of the electronic states", "method": {"name": "r²SCAN+rVV10, with Löwdin's projections of the states", "program": "our DFT code", "known_error": "In our tests on 61 crystals, our DFT code and VASP agreed within 0.05 eV on a centre and 1 point on a share nine times in ten, but another choice of orbitals often changes a share by 10 to 60% of itself, and typically moves a centre by 0.1 eV, or by 0.3 for an early metal's d and 0.7 for a metal's p."}, "notes": ["Our DFT code projects the states on free atoms' orbitals, made orthogonal by Löwdin's method, and our own script averages over energy, so counts and shares are approximate.", "A shell's centre is the mean energy of the middle 80% of its filled states, over all its element's atoms, and its marks are the means around their 10% and 90% points. Its count includes its share of the bonds, so a formally empty shell has one too.", "Energies are from the valence-band top, and states are counted down to −17 eV. A shell may have gaps between its marks, so its centre is a mean and needn't be a level. Weight in a distant band can pull a mark far out, and the centre too.", "The shares of the highest filled and the lowest empty state are means over any states that are degenerate with them. Those within 0.3 eV can differ, since a flatter band nearby can outweigh that state.", "The rest of the states lies in shells that aren't named, such as most elements' outer s, or in no orbital, as between the atoms. Most metals' empty p shells aren't projected on, so their neighbours' counts and shares take in part of that weight.", "These states are calculated without spin–orbit coupling, which would split Sn 5p.", "The remaining notes are on the crystal's structure and ground state.", "A real form can lie above another if it is made at high pressure or temperature. DFT can also misrank two forms, as r²SCAN puts rutile above anatase, and hcp Co above bcc.", "The gap of a halide in r²SCAN+rVV10 is typically 25 to 35% too narrow, by our tests."], "caution": "The crystal's structure or ground state is in some doubt; see the notes after the results.", "structure": {"cell": {"a": 9.882}, "sites": [["K", "8c", 0.25, 0.25, 0.25], ["Sn", "4a", 0, 0, 0], ["Cl", "24e", 0.2465, 0, 0]], "relaxed_in": "r²SCAN+rVV10", "starting_structure": "a measured one from the Crystallography Open Database"}, "values": {"filled_shells": {"K 3p": {"electrons_per_atom": 6.0, "centre_eV": -11.57, "lower_mark_eV": -11.6, "upper_mark_eV": -11.5}, "Sn 5s": {"electrons_per_atom": 1.0, "centre_eV": -7.76, "lower_mark_eV": -14.6, "upper_mark_eV": -6.0}, "Sn 5p": {"electrons_per_atom": 1.8, "centre_eV": null, "lower_mark_eV": null, "upper_mark_eV": -2.9}, "Cl 3p": {"electrons_per_atom": 5.5, "centre_eV": -1.36, "lower_mark_eV": -3.3, "upper_mark_eV": -0.4}}, "shares_within_0.3_eV_of_the_valence_band_top_percent": {"Cl 3p": 99}, "shares_within_0.3_eV_of_the_conduction_band_bottom_percent": {"Cl 3p": 45, "Sn 5s": 43, "the rest": 11}, "shares_of_the_highest_filled_state_percent": {"Cl 3p": 100}, "shares_of_the_lowest_empty_state_percent": {"Cl 3p": 44, "Sn 5s": 43, "the rest": 13}}, "ground_state": {"method": "r²SCAN+rVV10", "program": "our DFT code", "energy_above_hull_meV_per_atom": 6, "magnetic_order": "none"}, "notes_on_the_results": {"notes": ["Part of Sn 5p lies far down, among the s bands, which pull its lower mark down to −13.9 eV, and can pull its centre too, which comes out at −6.90 eV, so neither is given as a value.", "The highest energy at which K 3p holds most of the states is −11.49 eV, and the next band begins 5.00 eV above that.", "The remaining notes are on the crystal's structure and ground state.", "The crystal lies 6 meV per atom above another structure of this formula, one from the Materials Project in space group P2_1/c."]}, "run_times": {"this_property": ["Our DFT code, r²SCAN+rVV10 single point with density of states (9 atoms, 5×5×5 k-mesh, 10×10×10 k-mesh for the density of states): 9 s on 16 vCPUs (AMD EPYC)."]}}